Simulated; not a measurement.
{"formula": "Mo3Al", "space_group": "Pm-3n", "property": "lattice thermal conductivity", "of": {"temperature_K": 600}, "method": {"name": "the phonons' Boltzmann equation with three-phonon, four-phonon and isotope scattering but none by electrons, and wave-like tunnelling between branches, on forces from r²SCAN", "program": "The DFT code, phono3py 4.13 and FourPhonon 1.3, with our own scripts for the force constants", "known_error": "In our test on six metals, against the lattice's part in published calculations that have the electrons' scattering, three came within 15% and three were about 2 to 4 times too high, and four carbides and nitrides that we checked for their high values were 4 to 9 times too high."}, "notes": ["The conductivity is a mean over directions, for the perfect lattice as it is at 0 K, whether or not that survives to this temperature.", "The force constants were fitted to the forces in 62 randomly displaced supercells, without the long-range forces of Born charges, which need a gap.", "In r²SCAN the crystal has no gap, or one of under 0.1 eV. Heat that electrons carry, which is most of a good metal's, is left out, and so is their scattering of phonons. In our test, InAs, InSb and black phosphorus, whose calculated gaps are under 0.1 eV, came within 13% of their measured conductivities. Cu, TiC and θ-TaN came within 15% of the lattice's part in published calculations that have that scattering, but W was 4 times as high. Al was about 2 to 3.5 times as high as published even without it.", "The strongest bonds set the cubic forces' share, which says little of a loosely held atom.", "The carriers' medians are weighted by the heat that each mode carries, and that of the free path needn't be the product of the other two. These medians follow whichever modes still carry the heat, so more scattering can raise them.", "Branches are counted from the lowest at each wavevector.", "The phonons' mesh has 1,331 wavevectors, and a listed mode's share of the heat is that of all its equivalent wavevectors together. The modes nearest Γ also stand for the longer waves that the mesh misses, so their shares, and those of the lowest frequencies, depend on the mesh.", "Tunnelling between branches is in the conductivity, and is left out of the shares of the heat and of the medians. Tunnelling isn't calculated again for any figure in grains, with one isotope or without four-phonon scattering.", "The grains' walls are taken to scatter every phonon.", "The heat capacity and the diffusivity too are the vibrations' alone.", "The supercells' electrons are smeared by 0.2 eV, which weakens any anomaly that comes from the Fermi surface.", "Wavevectors q are in the reciprocal axes of the conventional cell."], "caution": "Some of these results are doubtful; see the notes after them.", "structure": {"cell": {"a": 4.946}, "sites": [["Mo", "6c", 0.25, 0, 0.5], ["Al", "2a", 0, 0, 0]], "relaxed_in": "r²SCAN", "starting_structure": "a calculated one from the Materials Project"}, "values": {"conductivity_W_per_m_K": 27, "isotopically_pure_conductivity_W_per_m_K": 33, "conductivity_in_100_nm_grains_W_per_m_K": 15, "lattice_thermal_diffusivity_mm2_per_s": 10, "isochoric_heat_capacity_MJ_per_m3_K": 2.66, "heat_carriers": {"median_free_path_nm": 72, "median_speed_km_per_s": 3.5, "median_lifetime_ps": 22, "percent_of_heat_capacity_that_carries_half_the_heat": 2.8}, "frequency_below_which_heat_is_carried_cm-1": {"50%": 110, "90%": 201}, "percent_of_heat_by_frequency_cm-1": {"0 to 50": 12, "50 to 75": 15, "75 to 100": 16, "100 to 125": 23, "125 to 150": 16, "150 to 175": 5, "175 to 200": 3, "200 to 225": 3, "225 to 250": 5, "over 250": 2}, "percent_of_heat_by_branch": {"1": 28, "2": 26, "3": 27, "4": 3, "5": 2, "6": 1, "7 to 24": 13}, "modes_that_carry_the_most_heat": [{"branch": 3, "at": "q = (1/11, 1/11, 0)", "equivalent_wavevectors": 12, "frequency_cm-1": 58, "speed_km_per_s": 6.6, "lifetime_ps": 59, "percent_of_heat": 4.6}, {"branch": 3, "at": "q = (1/11, 0, 0)", "equivalent_wavevectors": 6, "frequency_cm-1": 44, "speed_km_per_s": 7.1, "lifetime_ps": 68, "percent_of_heat": 3.6}, {"branch": 3, "at": "q = (2/11, 1/11, 1/11)", "equivalent_wavevectors": 24, "frequency_cm-1": 99, "speed_km_per_s": 6.1, "lifetime_ps": 25, "percent_of_heat": 2.5}, {"branch": 3, "at": "q = (2/11, 2/11, 1/11)", "equivalent_wavevectors": 24, "frequency_cm-1": 117, "speed_km_per_s": 5.6, "lifetime_ps": 27, "percent_of_heat": 2.3}, {"branch": 3, "at": "q = (2/11, 1/11, 0)", "equivalent_wavevectors": 24, "frequency_cm-1": 93, "speed_km_per_s": 6.3, "lifetime_ps": 18, "percent_of_heat": 2.0}, {"branch": 3, "at": "q = (3/11, 1/11, 0)", "equivalent_wavevectors": 24, "frequency_cm-1": 128, "speed_km_per_s": 5.5, "lifetime_ps": 22, "percent_of_heat": 1.8}, {"branch": 3, "at": "q = (1/11, 1/11, 1/11)", "equivalent_wavevectors": 8, "frequency_cm-1": 69, "speed_km_per_s": 6.3, "lifetime_ps": 40, "percent_of_heat": 1.8}, {"branch": 2, "at": "q = (2/11, 1/11, 0)", "equivalent_wavevectors": 24, "frequency_cm-1": 55, "speed_km_per_s": 4.3, "lifetime_ps": 32, "percent_of_heat": 1.7}], "heat_capacity_weighted_anharmonic_linewidth_percent_of_frequency": 0.78, "cubic_forces_at_classical_thermal_displacements_percent_of_harmonic": 13, "four_phonon_percent_of_heat_carrying_phonons_scattering": 4, "tunnelling_percent_of_conductivity": 1}, "ground_state": {"method": "r²SCAN", "program": "dft", "energy_above_hull_meV_per_atom": 0, "magnetic_order": "none"}, "notes_on_the_results": {"notes": ["Its phonons live so long that scattering by electrons, which is left out, may well dominate. So the conductivity may be several times too high, and fall too fast with temperature.", "The conductivity would be 4% higher without four-phonon scattering, and 3% lower in the relaxation-time approximation.", "Our own correction for the longest sound waves, which phono3py's mesh samples poorly, gives 6% of the conductivity.", "A separate calculation of its harmonic spectrum, by frozen waves, found no imaginary mode at its own wavevectors."]}, "run_times": {"this_property": ["Drawing of randomly displaced supercells: 1 s on 4 vCPUs (AMD EPYC).", "r²SCAN single point, 66 runs: from 8 s (24 atoms, 48 k-points) to 97 s (40 atoms, 80 k-points) on 16 vCPUs, summing to 35 min.", "phono3py and FourPhonon, phonon Boltzmann transport with three-phonon scattering and randomly sampled four-phonon processes, after a fit of force constants to given forces (8 atoms, 1,331 three-phonon q-points): 58 s on 16 vCPUs (AMD EPYC).", "Together these used 9.7 vCPU-hours."]}}